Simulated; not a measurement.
{"series": "Al0.67Sc0.33N with 3 X on cation sites and 1 anion vacancy, in a cell of 48 formula units, stress-free", "what_changes": "the element X", "about": "These values are gathered from the members' own records, and the series may have further members that aren't given here. A pair of members is compared in the methods that have both. The methods disagree on it if two put it in opposite orders, each by more than any stated margin, and it's otherwise too close to tell if one is within that margin. Signs are counted likewise. A percentage is null where the mean size is within the margin. Agreement between methods doesn't show that they're right.", "quantities": [{"quantity": "the rock salt phase's energy over the wurtzite phase's, in meV per formula unit", "methods_and_checks": ["DFT, from structures that the learned potential PET-MAD proposed. Each semilocal functional has its own relaxations, and any other method is a single point on those of r²SCAN+rVV10. Rock salt's cations are always quasi-random. The nearest checks against measurements follow, for r²SCAN+rVV10. The dopant's share past which rock salt is lower than wurtzite, against where it first appears in films: 33% off on 4 values (mark 25%). This missed our marks. It's 49% against 35 to 40% in AlScN, 37% against 58% in ZnMgO, and 19% against 30% in AlCrN."], "members": [{"member": "Mg", "r²SCAN+rVV10": 56.2, "r²SCAN": 100.0, "PBEsol": -8.7, "LDA": -33.0, "HSE06": 68.4}, {"member": "Ca", "r²SCAN+rVV10": 97.4, "r²SCAN": 140.1, "PBEsol": 29.8, "LDA": 7.1, "HSE06": 111.6}, {"member": "Zn", "r²SCAN+rVV10": 98.3, "r²SCAN": 143.6, "PBEsol": 31.9, "LDA": 8.8, "HSE06": 111.5}, {"member": "Be", "r²SCAN+rVV10": 110.2, "r²SCAN": 152.6, "PBEsol": 38.0, "LDA": 15.4, "HSE06": 119.4}], "agreement": {"margin": 2.0, "all methods": {"on_each_member's_sign": {"agree": 3, "disagree": 1}, "on_each_pair's_order": {"agree": 5, "disagree": 0, "too_close_to_tell": 1}}, "r²SCAN against r²SCAN+rVV10": {"on_each_member's_sign": {"agree": 4, "disagree": 0}, "on_each_pair's_order": {"agree": 5, "disagree": 0, "too_close_to_tell": 1}, "mean_difference": 43.5, "mean_absolute_difference_as_percent_of_the_mean_size": 48.1, "mean_absolute_difference_in_changes_between_members_as_percent_of_their_mean_size": 6.0}, "PBEsol against r²SCAN+rVV10": {"on_each_member's_sign": {"agree": 3, "disagree": 1}, "on_each_pair's_order": {"agree": 5, "disagree": 0, "too_close_to_tell": 1}, "mean_difference": -67.8, "mean_absolute_difference_as_percent_of_the_mean_size": 74.9, "mean_absolute_difference_in_changes_between_members_as_percent_of_their_mean_size": 14.2}, "LDA against r²SCAN+rVV10": {"on_each_member's_sign": {"agree": 3, "disagree": 1}, "on_each_pair's_order": {"agree": 5, "disagree": 0, "too_close_to_tell": 1}, "mean_difference": -91.0, "mean_absolute_difference_as_percent_of_the_mean_size": 100.5, "mean_absolute_difference_in_changes_between_members_as_percent_of_their_mean_size": 10.8}, "HSE06 against r²SCAN+rVV10": {"on_each_member's_sign": {"agree": 4, "disagree": 0}, "on_each_pair's_order": {"agree": 5, "disagree": 0, "too_close_to_tell": 1}, "mean_difference": 12.2, "mean_absolute_difference_as_percent_of_the_mean_size": 13.5, "mean_absolute_difference_in_changes_between_members_as_percent_of_their_mean_size": 9.8}}}, {"quantity": "the wurtzite phase's gap, in eV", "methods_and_checks": ["DFT, from structures that the learned potential PET-MAD proposed. Each semilocal functional has its own relaxations, and any other method is a single point on those of r²SCAN+rVV10. The gap counts a defect's level. The nearest checks against measurements follow. The HSE06 gap, against AlScN, AlBN, AlYN and ZnMgO films: 12% off on 13 values (mark 10%); the changes are 39% off; 7 of 8 go the right way. This missed our marks."], "members": [{"member": "Mg", "r²SCAN+rVV10": 1.85, "r²SCAN": 1.92, "PBEsol": 1.5, "LDA": 1.5, "HSE06": 2.49}, {"member": "Ca", "r²SCAN+rVV10": 2.72, "r²SCAN": 2.76, "PBEsol": 2.31, "LDA": 2.34, "HSE06": 3.43}, {"member": "Zn", "r²SCAN+rVV10": 1.83, "r²SCAN": 1.89, "PBEsol": 1.58, "LDA": 1.59, "HSE06": 2.49}, {"member": "Be", "r²SCAN+rVV10": 2.46, "r²SCAN": 2.54, "PBEsol": 2.02, "LDA": 2.01, "HSE06": 3.2}], "agreement": {"margin": 0.03, "all methods": {"on_each_member's_sign": {"agree": 4, "disagree": 0}, "on_each_pair's_order": {"agree": 5, "disagree": 0, "too_close_to_tell": 1}}, "r²SCAN against r²SCAN+rVV10": {"on_each_member's_sign": {"agree": 4, "disagree": 0}, "on_each_pair's_order": {"agree": 5, "disagree": 0, "too_close_to_tell": 1}, "mean_difference": 0.0625, "mean_absolute_difference_as_percent_of_the_mean_size": 2.8, "mean_absolute_difference_in_changes_between_members_as_percent_of_their_mean_size": 4.0}, "PBEsol against r²SCAN+rVV10": {"on_each_member's_sign": {"agree": 4, "disagree": 0}, "on_each_pair's_order": {"agree": 5, "disagree": 0, "too_close_to_tell": 1}, "mean_difference": -0.363, "mean_absolute_difference_as_percent_of_the_mean_size": 16.4, "mean_absolute_difference_in_changes_between_members_as_percent_of_their_mean_size": 19.2}, "LDA against r²SCAN+rVV10": {"on_each_member's_sign": {"agree": 4, "disagree": 0}, "on_each_pair's_order": {"agree": 5, "disagree": 0, "too_close_to_tell": 1}, "mean_difference": -0.355, "mean_absolute_difference_as_percent_of_the_mean_size": 16.0, "mean_absolute_difference_in_changes_between_members_as_percent_of_their_mean_size": 20.1}, "HSE06 against r²SCAN+rVV10": {"on_each_member's_sign": {"agree": 4, "disagree": 0}, "on_each_pair's_order": {"agree": 5, "disagree": 0, "too_close_to_tell": 1}, "mean_difference": 0.688, "mean_absolute_difference_as_percent_of_the_mean_size": 31.0, "mean_absolute_difference_in_changes_between_members_as_percent_of_their_mean_size": 10.7}}}, {"quantity": "the barrier to uniform reversal by the layered hexagonal structure, in meV per formula unit", "methods_and_checks": ["DFT, from structures that the learned potential PET-MAD proposed. Each semilocal functional has its own relaxations, and any other method is a single point on those of r²SCAN+rVV10. A barrier is its top over the starting state, so it leaves out the larger climb from any lower structure on the way. Barriers have no measured values. The nearest checks against measurements follow, for r²SCAN+rVV10. The steepest slope of a uniform reversal's energy against its polarisation, in stress-free cells, against alloy films' coercive fields: 4.0 times as large on 9 values (mark 50%). This missed our marks. In clamped AlScN it's 6 times. Films switch by nuclei and moving walls. That slope's relative changes, against those of coercive fields: the changes are 39% off; 12 of 14 go the right way. This met our marks."], "members": [{"member": "Mg", "r²SCAN+rVV10": 75.6, "r²SCAN": 83.9, "PBEsol": 50.3, "LDA": 44.5, "HSE06": 76.0}, {"member": "Ca", "r²SCAN+rVV10": 71.8, "r²SCAN": 79.1, "PBEsol": 46.5, "LDA": 41.4, "HSE06": 70.8}, {"member": "Zn", "r²SCAN+rVV10": 90.6, "r²SCAN": 99.4, "PBEsol": 63.1, "LDA": 56.9, "HSE06": 90.7}, {"member": "Be", "note": "Its own record lists a doubt. In r²SCAN, the reversed state of the route by the layered hexagonal structure had 1 of its 24 columns turn back.", "r²SCAN+rVV10": 101.0, "PBEsol": 66.9, "LDA": 60.0, "HSE06": 101.4}], "agreement": {"margin": 2.0, "all methods": {"on_each_member's_sign": {"agree": 4, "disagree": 0}, "on_each_pair's_order": {"agree": 6, "disagree": 0}}, "PBEsol against r²SCAN+rVV10": {"on_each_member's_sign": {"agree": 4, "disagree": 0}, "on_each_pair's_order": {"agree": 6, "disagree": 0}, "mean_difference": -28.0, "mean_absolute_difference_as_percent_of_the_mean_size": 33.1, "mean_absolute_difference_in_changes_between_members_as_percent_of_their_mean_size": 27.9}, "LDA against r²SCAN+rVV10": {"on_each_member's_sign": {"agree": 4, "disagree": 0}, "on_each_pair's_order": {"agree": 6, "disagree": 0}, "mean_difference": -34.0, "mean_absolute_difference_as_percent_of_the_mean_size": 40.2, "mean_absolute_difference_in_changes_between_members_as_percent_of_their_mean_size": 33.5}, "HSE06 against r²SCAN+rVV10": {"on_each_member's_sign": {"agree": 4, "disagree": 0}, "on_each_pair's_order": {"agree": 6, "disagree": 0}, "mean_difference": -0.025, "mean_absolute_difference_as_percent_of_the_mean_size": 0.6, "mean_absolute_difference_in_changes_between_members_as_percent_of_their_mean_size": 4.4}, "r²SCAN against r²SCAN+rVV10": {"on_each_member's_sign": {"agree": 3, "disagree": 0}, "on_each_pair's_order": {"agree": 3, "disagree": 0}, "mean_difference": 8.13, "mean_absolute_difference_as_percent_of_the_mean_size": 10.3, "mean_absolute_difference_in_changes_between_members_as_percent_of_their_mean_size": 8.0}}}, {"quantity": "the barrier on the lowest free path found, in meV per formula unit", "methods_and_checks": ["DFT, from structures that the learned potential PET-MAD proposed. Each semilocal functional has its own relaxations, and any other method is a single point on those of r²SCAN+rVV10. A barrier is its top over the starting state, so it leaves out the larger climb from any lower structure on the way. On a free path the rows of atoms needn't reverse in step, so its barrier depends on the cell's size. The main method is r²SCAN+rVV10. The other methods have only the saddle that is highest in the main one. Barriers have no measured values. The nearest checks against measurements follow, for r²SCAN+rVV10. The steepest slope of a uniform reversal's energy against its polarisation, in stress-free cells, against alloy films' coercive fields: 4.0 times as large on 9 values (mark 50%). This missed our marks. In clamped AlScN it's 6 times. Films switch by nuclei and moving walls. That slope's relative changes, against those of coercive fields: the changes are 39% off; 12 of 14 go the right way. This met our marks."], "members": [{"member": "Mg", "note": "Its own record lists a doubt. In LDA no saddle was found near the free path's top, so it has no value there.", "r²SCAN+rVV10": 59.6, "r²SCAN": 70.0, "PBEsol": 36.8, "HSE06": 59.3}, {"member": "Ca", "note": "Its own record lists a doubt. In PBEsol and LDA no saddle was found near the free path's top, so it has no value there.", "r²SCAN+rVV10": 62.3, "r²SCAN": 70.3, "HSE06": 61.3}, {"member": "Zn", "r²SCAN+rVV10": 62.7, "r²SCAN": 59.9, "PBEsol": 59.4, "LDA": 60.1, "HSE06": 58.6}, {"member": "Be", "r²SCAN+rVV10": 53.7, "r²SCAN": 52.4, "PBEsol": 49.4, "LDA": 49.4, "HSE06": 50.8}], "agreement": {"margin": 2.0, "all methods": {"on_each_member's_sign": {"agree": 4, "disagree": 0}, "on_each_pair's_order": {"agree": 2, "disagree": 2, "too_close_to_tell": 2}}, "r²SCAN against r²SCAN+rVV10": {"on_each_member's_sign": {"agree": 4, "disagree": 0}, "on_each_pair's_order": {"agree": 3, "disagree": 1, "too_close_to_tell": 2}, "mean_difference": 3.57, "mean_absolute_difference_as_percent_of_the_mean_size": 9.4, "mean_absolute_difference_in_changes_between_members_as_percent_of_their_mean_size": 164.6}, "HSE06 against r²SCAN+rVV10": {"on_each_member's_sign": {"agree": 4, "disagree": 0}, "on_each_pair's_order": {"agree": 3, "disagree": 0, "too_close_to_tell": 3}, "mean_difference": -2.08, "mean_absolute_difference_as_percent_of_the_mean_size": 3.5, "mean_absolute_difference_in_changes_between_members_as_percent_of_their_mean_size": 44.8}, "PBEsol against r²SCAN+rVV10": {"on_each_member's_sign": {"agree": 3, "disagree": 0}, "on_each_pair's_order": {"agree": 2, "disagree": 1}, "mean_difference": -10.1, "mean_absolute_difference_as_percent_of_the_mean_size": 17.3, "mean_absolute_difference_in_changes_between_members_as_percent_of_their_mean_size": 216.7}, "LDA against r²SCAN+rVV10": {"on_each_member's_sign": {"agree": 2, "disagree": 0}, "on_each_pair's_order": {"agree": 1, "disagree": 0}, "mean_difference": -3.45, "mean_absolute_difference_as_percent_of_the_mean_size": 5.9, "mean_absolute_difference_in_changes_between_members_as_percent_of_their_mean_size": 18.9}}}, {"quantity": "the polarisation that reverses by the layered hexagonal structure, in μC/cm²", "methods_and_checks": ["DFT, from structures that the learned potential PET-MAD proposed. Each semilocal functional has its own relaxations, and any other method is a single point on those of r²SCAN+rVV10. The nearest checks against measurements follow, for r²SCAN+rVV10. The polarisation, against the remanent one of AlScN, AlBN, AlYN, AlGdN, GaScN and ZnMgO films: 7% off on 15 values (mark 10%); the changes are 37% off; 6 of 6 go the right way. This met our marks."], "members": [{"member": "Mg", "r²SCAN+rVV10": 103.2, "r²SCAN": 104.3, "PBEsol": 100.8, "LDA": 100.3}, {"member": "Ca", "r²SCAN+rVV10": 93.5, "r²SCAN": 94.5, "PBEsol": 91.0, "LDA": 90.6}, {"member": "Zn", "r²SCAN+rVV10": 106.2, "r²SCAN": 107.0, "PBEsol": 104.4, "LDA": 104.5}, {"member": "Be", "note": "Its own record lists a doubt. In r²SCAN, the reversed state of the route by the layered hexagonal structure had 1 of its 24 columns turn back.", "r²SCAN+rVV10": 105.9, "PBEsol": 103.3, "LDA": 103.0}], "agreement": {"margin": 0.3, "all methods": {"on_each_member's_sign": {"agree": 4, "disagree": 0}, "on_each_pair's_order": {"agree": 5, "disagree": 0, "too_close_to_tell": 1}}, "PBEsol against r²SCAN+rVV10": {"on_each_member's_sign": {"agree": 4, "disagree": 0}, "on_each_pair's_order": {"agree": 5, "disagree": 0, "too_close_to_tell": 1}, "mean_difference": -2.33, "mean_absolute_difference_as_percent_of_the_mean_size": 2.3, "mean_absolute_difference_in_changes_between_members_as_percent_of_their_mean_size": 6.1}, "LDA against r²SCAN+rVV10": {"on_each_member's_sign": {"agree": 4, "disagree": 0}, "on_each_pair's_order": {"agree": 5, "disagree": 0, "too_close_to_tell": 1}, "mean_difference": -2.6, "mean_absolute_difference_as_percent_of_the_mean_size": 2.5, "mean_absolute_difference_in_changes_between_members_as_percent_of_their_mean_size": 8.8}, "r²SCAN against r²SCAN+rVV10": {"on_each_member's_sign": {"agree": 3, "disagree": 0}, "on_each_pair's_order": {"agree": 3, "disagree": 0}, "mean_difference": 0.967, "mean_absolute_difference_as_percent_of_the_mean_size": 1.0, "mean_absolute_difference_in_changes_between_members_as_percent_of_their_mean_size": 2.4}}}]}